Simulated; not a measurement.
{"formula": "AgPdBr3", "space_group": "P-1", "property": "relaxed structure and formation energy", "method": {"name": "r²SCAN+rVV10", "program": "dft", "known_error": "On layered crystals in our tests, it missed measured formation enthalpies by 0.08 eV per atom and volumes by 1.9% on average. Its competing phases and elements may have used any of our builds. Put on one zero, their energies agreed within 0.13 meV per atom in nine of ten, but about one magnetic run in fifty ended in another state."}, "notes": ["The hull is built from a list of measured and predicted phases of these elements, in the same method. Most of those were relaxed by a learned potential and then loosely by DFT, which in a few left the potential's cell as it was.", "In our tests the cohesive energies of 22 transition metals missed by 0.4 eV per atom on average, and a compound carries its elements' errors in proportion.", "A label such as Br1 counts that element's sites, in the structure's order.", "The formation energy is relative to fcc Ag, fcc Pd (ferromagnetic in r²SCAN+rVV10, unlike the real metal; the moments lower that metal by about 10 meV per Pd atom) and solid Br₂.", "Our list of phases has no other structure of this formula, so none was compared.", "r²SCAN+rVV10 puts Cu's and Ag's filled d levels too high, so such a compound's gap is typically 1 to 2 eV too narrow, and can close."], "values": {"formation_energy_eV_per_atom": -0.386, "energy_above_hull_meV_per_atom": 29, "cohesive_energy_eV_per_atom": 2.8, "band_gap_eV": 1.2, "gap_is_direct": false, "least_direct_gap_eV": 1.3, "density_g_per_cm3": 5.73, "volume_Å3_per_atom": 26.32, "magnetic_order": "none", "dimensions_of_bonding": 2, "is_polar": false, "nearest_neighbours_Å": {"Pd–Br": 2.45, "Ag–Br": 2.7}, "neighbours": {"Ag": "5 Br (4 at 2.70 to 2.91 and 1 at 3.27 Å), 2 Ag at 2.86 and 2.97 Å and 1 Pd at 2.89 Å [2 more Br at 3.76 to 3.80 Å]", "Pd": "4 Br at 2.45 Å and 1 Ag at 2.89 Å [PdBr₄ square]", "Br1": "2 Pd at 2.45 Å (94° apart)", "Br2": "1 Pd at 2.45 Å and 2 Ag at 2.82 and 2.83 Å", "Br3": "1 Pd at 2.45 Å and 3 Ag (1 at 2.70, 1 at 2.91 and 1 at 3.27 Å)"}, "shortest_distances_of_other_pairs_Å": {"Pd–Pd": 3.57}, "lowest_mixture_of_other_formulas": [{"formula": "PdBr2", "space_group": "P2_1/c", "share_of_atoms": 0.6, "formation_energy_eV_per_atom": -0.4, "structure_is_by_analogy": true}, {"formula": "AgBr", "space_group": "Fm-3m", "share_of_atoms": 0.4, "formation_energy_eV_per_atom": -0.436, "structure_is_from": "the Materials Project"}], "energy_above_that_mixture_meV_per_atom": 29}, "structure": {"cell": {"a": 4.625, "b": 6.986, "c": 9.143, "alpha": 112.74, "beta": 97.28, "gamma": 99.13}, "sites": [["Ag", "2i", 0.2121, 0.4221, 0.3938], ["Pd", "2i", 0.1888, 0.5143, 0.8446], ["Br", "2i", -0.0071, 0.7578, 0.0618], ["Br", "2i", 0.3597, 0.2562, 0.6239], ["Br", "2i", 0.3525, 0.8001, 0.7609]], "relaxed_in": "r²SCAN+rVV10", "before_relaxation": {"source": "a calculated one from the Alexandria database", "space_group": "P-1", "cell": {"a": 4.565, "b": 7.46, "c": 9.868, "alpha": 105.09, "beta": 91.91, "gamma": 102.18}, "sites": [["Ag", "2i", 0.2228, 0.4069, 0.3911], ["Pd", "2i", 0.1593, 0.5241, 0.8388], ["Br", "2i", 0.0078, 0.7343, 0.0485], ["Br", "2i", 0.3127, 0.2989, 0.6378], ["Br", "2i", 0.323, 0.7964, 0.7393]]}}, "notes_on_the_results": {"notes": ["DFT reaches this structure both by itself and after a learned potential has taken the relaxation's first steps. No distortion of lower symmetry was looked for, except any that an order of spins or orbitals brings, so the crystal may be unstable against one.", "Through its 5 Br, Ag shares a face with 1 Ag, edges with 1 Ag and 2 Pd, and corners with 2 Ag (Ag–Br–Ag 111°) and 1 Pd. Through its 4 Br, Pd shares edges with 2 Ag and 1 Pd, and a corner with 1 Ag.", "The strongest bonds, judged by their lengths, form layers, and the shortest contact between those is Br–Br at 3.62 Å.", "No lower state came from starting with parallel or opposed spins.", "The band gap is indirect, from the zone-boundary point k = (0.5, 0, 0) to the zone-boundary point k = (0.5, −0.5, 0.5). The least direct gap lies at a point near k = (0.19, −0.36, 0.58). Here k is in the reciprocal axes of the conventional cell."]}, "run_times": {"relaxation_and_ground_state": ["The learned potential PET-MAD, first guess at the structure, which DFT may not use (10 atoms): 16 s on 4 vCPUs (AMD EPYC).", "r²SCAN+rVV10 single point (10 atoms, 36 k-points, spin-polarised): 14 s on 16 vCPUs (AMD EPYC).", "r²SCAN+rVV10 single point, 3 runs (10 atoms, 30 k-points): from 15 s (light settings) to 33 s (spin-polarised, light settings) on 4 vCPUs (Intel Xeon), summing to 79 s.", "r²SCAN+rVV10 relaxation, 4 runs (10 atoms): from 7 s (30 k-points, 2 steps) to 15 s (160 k-points, 2 steps) on 16 vCPUs (Intel Xeon), summing to 49 s.", "r²SCAN+rVV10 single point with band energies, 2 runs (10 atoms, 45 k-points): 11 s (bands at 92 k-points) and 15 s (bands at 141 k-points) on 16 vCPUs (Intel Xeon).", "r²SCAN+rVV10 single point with band energies (10 atoms, 45 k-points, bands at 15 k-points): 20 s on 4 vCPUs (Intel Xeon).", "Together these used 31 vCPU-minutes."]}}